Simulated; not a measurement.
{"formula": "V4CrAl", "space_group": "C2/m", "property": "plasma frequency and Fermi velocity", "method": {"name": "r²SCAN", "program": "The DFT code and BoltzTraP2 26.3.1", "known_error": "In our tests on 28 metals, its plasma frequencies missed the measured ones by 13% in the median and were mostly too high, most of all in the magnets Fe and FeSn, at 1.7 and 2.6 times the measured."}, "notes": ["BoltzTraP2 interpolated the bands from 2886 irreducible k-points. The sums over the Fermi surface are at 300 K, without spin–orbit coupling. The plasma frequency is Drude's, unscreened. All electrons are taken to have one mean free path λ, which isn't calculated. Correlations that make electrons heavier are left out.", "These are the figures of the magnetic order that is given, and can change much with that order.", "The remaining notes are on the crystal's structure and ground state.", "r²SCAN puts the magnetic metals Cr, Fe and Co too low in energy beside many of their compounds, so one that has been made can seem unstable, most of all where that element is among its competing phases.", "r²SCAN can give a metal moments that are too large, or that the real one lacks, and can choose the wrong order."], "values": {"plasma_frequency_eV": 1.95, "rms_fermi_velocity_1e5_m_per_s": 1.74, "resistivity_times_mean_free_path_1e-16_ohm_m2": 24.4, "lowest_plasma_frequency_eV": 1.7, "highest_plasma_frequency_eV": 2.36, "resistivity_times_mean_free_path_along_best_axis_1e-16_ohm_m2": 17.6, "resistivity_times_mean_free_path_along_worst_axis_1e-16_ohm_m2": 30.2}, "structure": {"cell": {"a": 8.978, "b": 4.234, "c": 5.231, "beta": 124.66}, "sites": [["V", "4i", 0.3244, 0, 0.1521], ["V", "4i", 0.3424, 0, 0.6593], ["Cr", "2a", 0, 0, 0], ["Al", "2c", 0, 0, 0.5]], "relaxed_in": "r²SCAN", "starting_structure": "a calculated one from the Alexandria database"}, "ground_state": {"method": "r²SCAN", "program": "dft", "energy_above_hull_meV_per_atom": 107, "magnetic_order": "antiferromagnetic"}, "notes_on_the_results": {"notes": ["The plasma frequency is 2.36 eV at 7° from c, 1.71 at 7° from the normal to the bc plane and 1.70 along b, with a root mean square of 1.95. On their own k-mesh, these sums have 0.66 states per eV and atom at the Fermi level.", "The resistivity times λ is 17.6 × 10⁻¹⁶ Ω m² at 8° from c, 30.1 at 8° from the normal to the bc plane and 30.2 along b, with a harmonic mean of 24.4."]}, "run_times": {"this_property": ["r²SCAN single point with band energies, 12 runs (12 atoms, 576 k-points, spin-polarised): from 28 s (bands at 577 k-points) to 78 s (bands at 320 k-points) on 16 vCPUs, summing to 8.9 min.", "BoltzTraP2, band interpolation and Boltzmann transport, 4 runs (12 atoms, 18 bands): from 7 s (148 irreducible k-points) to 77 s (2,886 irreducible k-points) on 4 vCPUs (AMD EPYC), summing to 1.9 min.", "Together these used 2.5 vCPU-hours."]}}